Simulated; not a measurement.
{"material": "amorphous SiO₂/largely crystalline HfO₂ with an oxide layer of 50% Ba and 50% In, at 3.6×10¹⁴ cations/cm²", "family": "thinner and thicker dipole layers between amorphous silica and largely crystalline hafnia", "design": {"dopant": "Ba", "codopant": "In", "share": 50, "cations": 4}, "added_cations_1e14_per_cm2": {"Ba": 1.81, "In": 1.81}, "method": "Learned potentials made this structure. NEP89 quenched the two films, and PET-MAD relaxed them, and then, with every mass set to 25 u, melted the middle of the stack at 5000 K, held it at 3200 K for 4.5 ps, cooled it to 1400 K in 9 ps and then to 100 K, and relaxed it. r²SCAN at 500 eV (PAW, Γ point, dipole correction) then relaxed it for up to 12 steps, towards 0.12 eV/Å. Atoms tagged 0 stayed where the potentials put them, and those tagged 2 moved as one body. The undoped stacks' and crystalline oxides' values were calculated beforehand in the DFT code, with the same PAW files. A threshold shift is the vacuum step of a blank, which is the same stack with a layer of HfO₂, less this stack's. The blank's layer has as many cations as this one. What HSE06 adds to the blank is taken from a blank with eight. No cell was tested for whether bonds still join the silica to the hafnia.", "check_against_measurements": "At this dose the method failed its check. With La, Al and Y, mean shifts from the blank were 0.165 V off, where predicting no shift gives 0.166, though the three came out in the measured order. From the stack with no layer, which wasn't the check's zero, they were 0.05 V off. The measured values were interpolated or scaled from other doses, and the other elements and quantities are unchecked at this one. No measured shift was compared for Ba. No measured shift was compared for In.", "limits": "There is no silicon channel, gate metal or fixed charge, and the layer was put at the interface by hand. The potentials have no explicit long-range electrostatics. PET-MAD's energies favour large dipoles more than r²SCAN's do, so it probably exaggerates differences between layers. The slab's free faces can set its gap. The melt's height is fixed by an assumed volume for each oxide, which the added thickness mostly repeats.", "note": "This is one small glass. Its step scatters from glass to glass by 0.6 to 1.2 V, depending on the layer, so only the mean of many is a prediction. A state's shares are as the DFT code divides it among the atoms, and another division would give other shares.", "zero_of_the_shifts": "The blank only adds HfO₂ to HfO₂, which should shift nothing, yet its vacuum step lies 0.21 ± 0.05 V from that of the stack with no layer, for an unknown cause. So the zero of these shifts is unsure by about that much, and those from the blank were mostly more negative than the measured ones.", "threshold_shift_of_all_cells_V": {"mean": -0.468, "standard_error": 0.082, "cells": 128, "mean_from_the_stack_with_no_layer": -0.255}, "r2SCAN": {"vacuum_step_hafnia_less_silica_eV": -0.98, "slab_gap_eV": 3.206, "highest_filled_state_shares": {"Si": 0.0, "O": 0.95, "Hf": 0.05, "In": 0.0, "Ba": 0.0}, "lowest_empty_state_shares": {"Si": 0.06, "O": 0.53, "Hf": 0.04, "In": 0.36, "Ba": 0.01}, "threshold_shift_V": -0.421, "largest_force_left_eV_per_angstrom": 0.092, "dopants": {"Ba": {"effective_coordination_number": 6.01, "oxygen_bond_angstrom": 2.78, "share_of_its_oxygens_on_Si": 0.4, "share_of_its_oxygens_on_Hf": 0.8}, "In": {"effective_coordination_number": 4.37, "oxygen_bond_angstrom": 2.127, "share_of_its_oxygens_on_Si": 0.71, "share_of_its_oxygens_on_Hf": 0.43}}, "Si_O_Si_bridges": 40, "oxygens_on_one_Si": 16, "O_O_bonds": 0}, "structure_from_the_learned_potentials": {"cell_angstrom": [10.5, 10.5, 28.0], "elements": "Si O O Si Si Si Si O O Si Si O Si O O O O O O Si O O Si O O O O Si O Si O Si O O O O O O Si O O O Si O Si O Si Si O Si O Si Si O O Si O O O O O O O Si O Si O O O O O O O O O Hf Hf Hf O O O Hf O Hf O Hf O Hf Hf Hf O O O Hf O O Hf Hf O O Hf Hf O O O Hf O O Hf O O Hf O O O O O Hf Hf O O Hf O O Hf O O Hf Hf O O O O O O O O O O O Hf O O O O O O In In O Ba O Ba", "tags": "000110000011010101110110011001011111011101001111100011011110010010101010121212222212222122112112112121211122111211212122112212222111211211211122111111111", "positions_angstrom": [[0.76, 0.581, 5.905], [4.452, 4.374, 8.071], [8.65, 3.185, 6.794], [6.458, 8.069, 13.288], [9.748, 4.592, 10.583], [4.683, 7.5, 6.605], [5.706, 1.906, 5.998], [0.191, 9.733, 6.612], [2.17, 0.05, 5.253], [8.631, 1.666, 6.205], [6.203, 6.834, 10.62], [4.758, 7.602, 10.398], [9.533, 9.768, 7.754], [10.072, 3.222, 16.899], [4.379, 6.017, 5.992], [0.045, 6.056, 10.644], [1.183, 1.844, 6.83], [3.386, 0.128, 12.087], [1.773, 7.72, 11.522], [9.734, 3.34, 15.261], [5.341, 3.475, 5.733], [8.306, 4.126, 11.149], [0.558, 4.863, 13.084], [3.704, 10.429, 7.508], [3.813, 7.754, 7.961], [6.348, 2.67, 10.796], [1.591, 9.186, 13.859], [9.352, 4.511, 7.398], [2.787, 3.875, 6.094], [1.666, 6.175, 11.025], [4.206, 8.718, 5.614], [0.858, 5.016, 17.914], [10.216, 10.026, 9.163], [1.912, 6.248, 18.341], [7.875, 1.844, 12.713], [9.074, 1.652, 10.426], [7.197, 1.58, 5.455], [9.798, 9.906, 11.674], [3.278, 4.266, 9.252], [6.955, 7.716, 11.751], [8.646, 0.603, 7.448], [3.937, 3.69, 10.593], [1.56, 3.396, 7.042], [2.054, 3.38, 8.587], [4.21, 8.635, 9.271], [0.089, 3.892, 11.834], [2.78, 0.358, 10.59], [5.333, 3.833, 11.444], [2.896, 9.379, 9.871], [7.62, 7.162, 7.753], [9.89, 1.242, 5.212], [4.726, 0.668, 8.538], [7.916, 2.519, 11.262], [5.098, 3.647, 13.012], [8.622, 8.436, 7.75], [10.184, 0.416, 10.511], [7.106, 6.839, 9.266], [3.791, 1.293, 9.698], [4.877, 7.634, 13.457], [9.582, 4.357, 8.994], [0.354, 4.46, 6.763], [1.26, 0.931, 10.64], [4.675, 0.869, 5.278], [4.265, 4.461, 6.447], [0.554, 3.91, 14.41], [3.661, 10.243, 5.883], [2.557, 5.673, 9.775], [8.454, 5.859, 7.169], [5.407, 9.784, 9.123], [5.608, 1.663, 7.615], [1.98, 5.373, 12.448], [6.298, 7.531, 6.866], [2.602, 8.729, 17.949], [6.59, 1.544, 22.786], [7.453, 7.152, 14.201], [5.152, 1.543, 21.26], [6.331, 1.577, 17.251], [10.408, 5.038, 21.256], [6.265, 10.292, 20.973], [9.035, 5.037, 22.724], [3.739, 6.798, 20.78], [10.402, 1.542, 21.257], [2.564, 1.35, 18.519], [5.15, 8.544, 21.266], [3.737, 10.296, 20.778], [7.738, 10.291, 22.358], [8.997, 3.283, 20.772], [3.891, 6.876, 18.573], [7.74, 6.79, 22.358], [7.741, 3.288, 22.356], [4.633, 2.861, 16.853], [0.091, 10.349, 17.183], [3.779, 8.548, 22.738], [0.355, 10.153, 15.132], [10.26, 8.605, 19.098], [8.991, 6.793, 20.773], [3.829, 10.251, 18.642], [8.891, 10.209, 18.583], [1.338, 8.543, 22.785], [10.259, 4.732, 19.075], [2.488, 6.793, 22.362], [8.79, 3.153, 18.668], [6.274, 3.291, 20.965], [10.23, 1.62, 19.058], [7.528, 8.854, 18.949], [3.778, 3.175, 18.58], [1.024, 3.29, 20.965], [6.596, 5.039, 22.786], [1.008, 1.718, 17.386], [5.105, 10.283, 17.134], [1.677, 1.195, 15.589], [2.49, 3.29, 22.359], [0.111, 5.932, 16.79], [4.937, 8.542, 19.153], [1.017, 6.792, 20.972], [7.842, 7.14, 16.776], [1.015, 10.294, 20.971], [0.791, 7.929, 17.627], [2.486, 10.294, 22.362], [9.031, 8.542, 22.728], [1.906, 3.755, 17.739], [6.519, 8.559, 17.361], [3.781, 1.543, 22.734], [3.746, 3.289, 20.776], [9.069, 6.63, 15.374], [6.266, 6.793, 20.974], [1.344, 5.04, 22.785], [10.402, 8.543, 21.258], [5.157, 5.04, 21.261], [10.241, 6.292, 13.471], [7.252, 3.486, 17.512], [9.483, 1.754, 14.95], [8.987, 10.293, 20.771], [4.574, 5.006, 19.021], [5.018, 1.563, 19.106], [6.591, 8.542, 22.788], [8.671, 4.567, 15.129], [10.499, 8.183, 15.808], [1.338, 1.546, 22.786], [6.469, 1.702, 15.257], [7.79, 0.616, 14.221], [5.039, 7.044, 17.01], [3.784, 5.041, 22.73], [9.031, 1.537, 22.731], [9.255, 9.665, 14.128], [7.75, 1.396, 18.78], [6.528, 9.657, 13.624], [10.479, 8.31, 12.66], [3.286, 8.622, 12.696], [7.695, 10.246, 16.745], [6.004, 4.903, 15.484], [5.866, 5.343, 11.084], [3.994, 1.7, 14.197]]}, "structure_after_r2SCAN": {"cell_angstrom": [10.5, 10.5, 28.0], "elements": "Si O O Si Si Si Si O O Si Si O Si O O O O O O Si O O Si O O O O Si O Si O Si O O O O O O Si O O O Si O Si O Si Si O Si O Si Si O O Si O O O O O O O Si O Si O O O O O O O O O Hf Hf Hf O O O Hf O Hf O Hf O Hf Hf Hf O O O Hf O O Hf Hf O O Hf Hf O O O Hf O O Hf O O Hf O O O O O Hf Hf O O Hf O O Hf O O Hf Hf O O O O O O O O O O O Hf O O O O O O In In O Ba O Ba", "tags": "000110000011010101110110011001011111011101001111100011011110010010101010121212222212222122112112112121211122111211212122112212222111211211211122111111111", "positions_angstrom": [[0.76, 0.581, 5.905], [4.452, 4.374, 8.071], [8.65, 3.185, 6.794], [6.623, 7.85, 13.317], [9.826, 4.503, 10.585], [4.683, 7.5, 6.605], [5.706, 1.906, 5.998], [0.191, 9.733, 6.612], [2.17, 0.05, 5.253], [8.631, 1.666, 6.205], [6.251, 6.772, 10.619], [4.819, 7.593, 10.422], [9.533, 9.768, 7.754], [10.354, 2.91, 16.829], [4.379, 6.017, 5.992], [0.123, 5.968, 10.662], [1.183, 1.844, 6.83], [3.513, -0.011, 12.083], [1.885, 7.62, 11.496], [9.997, 3.09, 15.204], [5.341, 3.475, 5.733], [8.418, 4.03, 11.235], [0.732, 4.679, 13.023], [3.704, 10.429, 7.508], [3.813, 7.754, 7.961], [6.445, 2.616, 10.728], [1.774, 8.968, 13.81], [9.352, 4.511, 7.398], [2.787, 3.875, 6.094], [1.753, 6.088, 11.005], [4.206, 8.718, 5.614], [1.162, 4.736, 17.856], [10.269, 10.012, 9.135], [2.216, 5.958, 18.287], [7.904, 1.669, 12.67], [9.158, 1.582, 10.434], [7.197, 1.58, 5.455], [9.83, 9.762, 11.629], [3.311, 4.216, 9.253], [7.067, 7.578, 11.749], [8.646, 0.603, 7.448], [3.997, 3.622, 10.571], [1.56, 3.396, 7.042], [2.054, 3.38, 8.587], [4.25, 8.609, 9.274], [0.254, 3.752, 11.737], [2.836, 0.27, 10.628], [5.409, 3.749, 11.402], [2.922, 9.322, 9.861], [7.62, 7.162, 7.753], [9.89, 1.242, 5.212], [4.726, 0.668, 8.538], [7.987, 2.425, 11.262], [5.23, 3.516, 12.971], [8.622, 8.436, 7.75], [10.243, 0.328, 10.524], [7.111, 6.815, 9.247], [3.801, 1.249, 9.723], [5.03, 7.454, 13.466], [9.582, 4.357, 8.994], [0.354, 4.46, 6.763], [1.313, 0.821, 10.726], [4.675, 0.869, 5.278], [4.265, 4.461, 6.447], [0.786, 3.686, 14.318], [3.661, 10.243, 5.883], [2.64, 5.639, 9.744], [8.454, 5.859, 7.169], [5.421, 9.773, 9.098], [5.608, 1.663, 7.615], [2.128, 5.245, 12.383], [6.298, 7.531, 6.866], [2.909, 8.436, 17.92], [6.913, 1.238, 22.744], [7.635, 6.914, 14.187], [5.474, 1.237, 21.218], [6.63, 1.288, 17.242], [10.73, 4.732, 21.214], [6.587, 9.986, 20.931], [9.357, 4.731, 22.682], [4.061, 6.492, 20.739], [10.725, 1.236, 21.215], [2.873, 1.052, 18.471], [5.472, 8.238, 21.224], [4.059, 9.99, 20.736], [8.06, 9.985, 22.316], [9.319, 2.976, 20.731], [4.191, 6.581, 18.536], [8.063, 6.484, 22.316], [8.063, 2.981, 22.314], [4.917, 2.571, 16.824], [0.374, 10.078, 17.156], [4.101, 8.242, 22.696], [0.579, 9.898, 15.109], [10.584, 8.309, 19.052], [9.313, 6.486, 20.732], [4.129, 9.948, 18.605], [9.188, 9.909, 18.547], [1.661, 8.237, 22.743], [10.582, 4.433, 19.026], [2.81, 6.486, 22.321], [9.094, 2.865, 18.633], [6.596, 2.985, 20.923], [10.54, 1.338, 19.023], [7.835, 8.551, 18.9], [4.071, 2.88, 18.546], [1.346, 2.984, 20.923], [6.918, 4.732, 22.744], [1.306, 1.434, 17.364], [5.392, 9.996, 17.093], [1.917, 0.926, 15.548], [2.812, 2.984, 22.317], [0.408, 5.638, 16.727], [5.256, 8.244, 19.104], [1.339, 6.486, 20.93], [8.114, 6.84, 16.752], [1.337, 9.987, 20.93], [1.099, 7.635, 17.579], [2.808, 9.988, 22.32], [9.353, 8.236, 22.686], [2.206, 3.468, 17.685], [6.801, 8.276, 17.324], [4.103, 1.237, 22.692], [4.068, 2.983, 20.735], [9.328, 6.378, 15.343], [6.588, 6.487, 20.932], [1.666, 4.734, 22.743], [10.724, 8.237, 21.216], [5.479, 4.734, 21.219], [10.407, 6.088, 13.427], [7.546, 3.188, 17.491], [9.719, 1.525, 14.819], [9.309, 9.987, 20.729], [4.871, 4.709, 18.973], [5.33, 1.269, 19.065], [6.913, 8.236, 22.746], [8.928, 4.312, 15.104], [10.758, 7.912, 15.788], [1.66, 1.24, 22.745], [6.741, 1.449, 15.244], [8.014, 0.394, 14.15], [5.316, 6.758, 16.965], [4.106, 4.735, 22.688], [9.353, 1.231, 22.689], [9.464, 9.396, 14.109], [8.064, 1.104, 18.751], [6.722, 9.431, 13.677], [10.594, 8.17, 12.608], [3.465, 8.457, 12.654], [7.99, 9.971, 16.716], [6.264, 4.624, 15.467], [5.91, 5.269, 11.029], [4.259, 1.484, 14.207]]}, "run_times": ["melt and quench of 2 cells with the learned potential PET-MAD, 64 runs (153 atoms): 2,117 to 4,718 s each on 4 vCPUs (AMD EPYC, Intel Xeon).", "r²SCAN relaxation, 128 runs (153 atoms): 93 to 873 s each on 16 vCPUs (AMD EPYC, Intel Xeon).", "HSE06 single point, 4 runs (153 atoms): 339 to 853 s each on 16 vCPUs (AMD EPYC, Intel Xeon)."]}